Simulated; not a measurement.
{"subject": "Diffusion of Sc along the coincidence interface of Cu(111) with Ru(0001)", "series": ["Solutes and the host's own atoms diffusing along the coincidence interface of Cu(111) with Ru(0001), in which the moving element changes", "Diffusion of Sc along interfaces of Cu (fcc), in which the liner or cap changes"], "method": "Plane-wave PAW r²SCAN, at a cutoff of 450 eV, with no spin–orbit coupling, zero-point energy, tunnelling or entropy. The periodic cell has 417 sites and one defect, 15.8 Å from its images. Its size is fixed, as are the atoms at its second interface, 14.7 Å away through the Cu and 8.7 Å on the other side. The perfect crystal's cell has 108 sites, and meshes that are about as dense. A learned potential proposed the defect's forms and the hops between them, some of several atoms at once, from 4.5 Å into the Cu, where heights are negative, to 1.0 Å beyond the interface. The guest wasn't tried on the sites of the Ru or inside that, where it may lie lower. An optimiser of ours then relaxed on r²SCAN's forces the forms that might be lowest, and the forms and saddles of the lowest routes, aiming at 0.03 eV/Å, on 2 k-points and with a Gaussian smearing of 0.25 eV. Those runs had no spin. It passed by those of the host's hops that the potential, corrected by the case's DFT results, put about 0.3 eV or more under their route's top. Hops in which atoms pass from site to site in a ring round the cell were left out. Each relaxed hop was traced from end to end, in steps that move no atom by more than about 1 Å, so a short one may have no points but its ends and its top. No frequencies were calculated. Each energy is a single point on 12 k-points, with a search for lower electronic states, extrapolated from a smearing of 0.15 eV. There the program solves a few k-points and interpolates to the rest, and the search's trials take a coarser mesh. The other methods are such single points on r²SCAN's deciding structures, on 12 k-points, scaled to their own volume of Cu: PBEsol (360 eV, lengths × 0.9964) and RPBE (360 eV, lengths × 1.0269). Lengths, charges and moments are r²SCAN's. A route is a chain of hops that carries Sc on without end, at least partly along the named direction, and its migration barrier is its highest point over that defect's lowest form. A guest and its vacancy or extra atom travel together, within about half the cell's width, so routes on which they part are left out. Each activation energy counts from the lowest state in its own cell, so where the interface binds the mover it can have a higher one than the crystal and still carry more. An activation energy adds the cost of forming that defect from the lowest state of Sc in the same cell, with the host's atoms taken from or given to the perfect crystal.", "known_errors": "In random cases without a gap, a second search, twice as hard and on another potential, changed the easiest direction's value by 0.03 eV on average (2% of the mean value), and by over 0.1 eV in 4 of 32, and the other direction's by 0.02 eV on average (1% of the mean value), and by over 0.1 eV in 3 of 32. In tests, mostly of metals' grain boundaries, a new search in a cell of about twice the area changed the easiest direction's value by 0.15 eV on average (8% of the mean value), and by over 0.1 eV in 7 of 12, and the other direction's by 0.13 eV on average (6% of the mean value), and by over 0.1 eV in 3 of 11. One ordered boundary or interface at 0 K isn't a real one, which is more disordered and has many routes.", "lab_check": "This sort missed its lab check, of activation energies along wires' interfaces. Differences between liners or caps were off by 0.39 eV, or 128% of their measured size. Real liners and caps are often amorphous, and ours are crystals.", "clean_interface": {"method": "r²SCAN", "surface_cells_of_wire_and_partner": [13, 12], "angle_between_their_shortest_lattice_vectors_deg": 16.1, "wire_strain_percent": 0, "partner_principal_strains_percent": [-2.7, -2.7], "wire_thickness_A": 14.7, "partner_thickness_A": 8.7, "wire_atoms_in_a_full_layer": 13, "wire_atoms_added_at_the_interface": 0, "wires_outer_layers": [{"atoms": 13, "spacing_from_the_partners_first_layer_A": 2.29}], "pairs_across_the_interface": {"Cu-Ru": {"shortest_A": 2.47, "within_3.34_A": {"pairs_per_nm2": 58.4, "mean_A": 2.85}}}, "work_of_separation_J_m2": 3.27, "work_of_parting_one_layer_within_the_wire_J_m2": 3.22, "found_by": "learned potentials' searches over translations and the number of the wire's atoms, with the lowest forms relaxed in r²SCAN. The orientation and termination were chosen, and the interface was kept sharp."}, "doubts": ["This cell has three times the area of our usual one for this interface, in which a defect can join its own image, so other movers' values in that one aren't strictly comparable."], "in_the_perfect_crystal": [{"defect": "Sc on a site", "searched": {"PET-MAD": {"starts": 5, "forms": 1}, "r²SCAN": {"forms": 1}}, "forms": [{"form": "A", "Sc": {"neighbours_A": {"Cu": [2.61, 2.61, 2.61, 2.61, 2.62, 2.62, 2.62, 2.62, 2.62, 2.62, 2.62, 2.62]}, "next_atom_beyond_those_A": 3.56, "Voronoi_volume_A3": 12.7, "from_the_nearest_Cu_site_A": 0.0, "Bader_charge_e": 1.51}, "over_the_lowest_form_eV": {"r²SCAN": 0.0}}], "lowest_form_over_the_lowest_state_of_Sc_here_eV": {"r²SCAN": 0.0, "PBEsol": 0.0, "RPBE": 0.0}}, {"defect": "Sc in place of Cu, with one Cu vacancy", "searched": {"PET-MAD": {"starts": 20, "forms": 6, "paths": 9}, "r²SCAN": {"forms": 2, "paths": 2}}, "forms": [{"form": "A", "Sc": {"neighbours_A": {"Cu": [2.54, 2.55, 2.55, 2.55, 2.62, 2.62, 2.74, 2.74, 2.74, 2.74, 2.85]}, "next_atom_beyond_those_A": 3.24, "Voronoi_volume_A3": 14.4, "from_the_nearest_Cu_site_A": 0.36, "Bader_charge_e": 1.55}, "emptiest_Cu_site_before_it_was_emptied": {"neighbours_A": {"Cu": [2.53, 2.53, 2.53, 2.53, 2.53, 2.53, 2.53, 2.53, 2.53, 2.53, 2.53, 2.53]}, "next_atom_beyond_those_A": 3.58, "Voronoi_volume_A3": 11.4}, "nearest_atom_to_that_site_now_A": 2.17, "Sc_to_that_A": 2.17, "over_the_lowest_form_eV": {"r²SCAN": 0.0}}, {"form": "B", "Sc": {"neighbours_A": {"Cu": [2.6, 2.61, 2.61, 2.61, 2.61, 2.62, 2.62, 2.62, 2.62, 2.62, 2.63, 2.63]}, "next_atom_beyond_those_A": 3.54, "Voronoi_volume_A3": 12.7, "from_the_nearest_Cu_site_A": 0.02, "Bader_charge_e": 1.51}, "emptiest_Cu_site_before_it_was_emptied": {"neighbours_A": {"Cu": [2.53, 2.53, 2.53, 2.53, 2.53, 2.53, 2.53, 2.53, 2.53, 2.53, 2.53, 2.53]}, "next_atom_beyond_those_A": 3.58, "Voronoi_volume_A3": 11.4}, "nearest_atom_to_that_site_now_A": 2.43, "Sc_to_that_A": 4.36, "over_the_lowest_form_eV": {"r²SCAN": 0.23}}], "lowest_form_over_the_lowest_state_of_Sc_here_eV": {"r²SCAN": 0.9, "PBEsol": 1.0, "RPBE": 0.81}, "main_hops": [{"hop": 1, "between_forms": ["A", "A"], "atoms_that_move_A": [["Sc", 1.8]], "Sc_at_the_top": {"neighbours_A": {"Cu": [2.46, 2.46, 2.46, 2.47, 2.8, 2.8, 2.8, 2.8]}, "next_atom_beyond_those_A": 3.28, "Voronoi_volume_A3": 15.5, "Bader_charge_e": 1.57}, "top_over_its_two_ends_eV": {"r²SCAN": [0.23, 0.23]}, "top_over_the_lowest_form_eV": {"r²SCAN": 0.23}}, {"hop": 2, "between_forms": ["A", "B"], "atoms_that_move_A": [["Cu", 2.41]], "Cu_at_the_top": {"neighbours_A": {"Cu": [2.33, 2.34, 2.34, 2.35]}, "next_atom_beyond_those_A": 2.7, "Voronoi_volume_A3": 14.4, "Bader_charge_e": 0.0}, "top_over_its_two_ends_eV": {"r²SCAN": [0.73, 0.5]}, "top_over_the_lowest_form_eV": {"r²SCAN": 0.73}}], "lowest_route_in_any_direction": {"hops_in_a_repeat": 7, "repeat_A": 2.53, "highest_hop": 2, "migration_barrier_eV": {"r²SCAN": 0.73, "PBEsol": 0.74, "RPBE": 0.61}}}, {"defect": "Sc as an interstitial, or on a site beside an interstitial Cu atom", "not_calculated": "The learned potential put this defect's forms, and any routes that it found, over 1 eV above another's."}], "at_the_interface": [{"defect": "Sc on a site", "searched": {"PET-MAD": {"starts": 26, "forms": 10}, "r²SCAN": {"forms": 1}}, "forms": [{"form": "A", "Sc": {"height_A": -1.06, "neighbours_A": {"Ru": [2.41], "Cu": [2.62, 2.63, 2.64, 2.66, 2.68, 2.68, 2.69, 2.69, 2.7]}, "next_atom_beyond_those_A": 3.11, "Voronoi_volume_A3": 13.9, "from_the_nearest_Cu_site_A": 0.21, "Bader_charge_e": 1.49}, "over_the_lowest_form_eV": {"r²SCAN": 0.0}}], "lowest_form_over_the_lowest_state_of_Sc_here_eV": {"r²SCAN": 0.0, "PBEsol": 0.0, "RPBE": 0.0}}, {"defect": "Sc in place of Cu, with one Cu vacancy", "searched": {"PET-MAD": {"starts": 280, "forms": 230, "paths": 198}, "r²SCAN": {"forms": 24, "paths": 10, "further_tops_looked_at": 4}}, "forms": [{"form": "A", "Sc": {"height_A": -1.07, "neighbours_A": {"Ru": [2.52, 2.7, 3.07], "Cu": [2.53, 2.55, 2.61, 2.72, 2.96, 2.99, 3.04, 3.07]}, "next_atom_beyond_those_A": 3.21, "Voronoi_volume_A3": 15.9, "from_the_nearest_Cu_site_A": 0.74, "Bader_charge_e": 1.54}, "emptiest_Cu_site_before_it_was_emptied": {"height_A": -1.24, "neighbours_A": {"Cu": [2.44, 2.46, 2.49, 2.51, 2.51, 2.51, 2.53, 2.59, 2.6], "Ru": [2.47]}, "next_atom_beyond_those_A": 3.17, "Voronoi_volume_A3": 12.2}, "nearest_atom_to_that_site_now_A": 1.8, "Sc_to_that_A": 1.8, "over_the_lowest_form_eV": {"r²SCAN": 0.0}}, {"form": "B", "Sc": {"height_A": -1.07, "neighbours_A": {"Cu": [2.53, 2.54, 2.59, 2.76, 2.95, 2.98, 3.08, 3.11], "Ru": [2.57, 2.68, 2.89]}, "next_atom_beyond_those_A": 3.27, "Voronoi_volume_A3": 16.0, "from_the_nearest_Cu_site_A": 0.72, "Bader_charge_e": 1.54}, "emptiest_Cu_site_before_it_was_emptied": {"height_A": -1.15, "neighbours_A": {"Cu": [2.44, 2.46, 2.47, 2.48, 2.52, 2.6, 2.6, 2.61, 2.63], "Ru": [2.51, 2.84, 3.04]}, "next_atom_beyond_those_A": 3.45, "Voronoi_volume_A3": 12.2}, "nearest_atom_to_that_site_now_A": 1.76, "Sc_to_that_A": 1.76, "over_the_lowest_form_eV": {"r²SCAN": 0.01}}, {"form": "C", "Sc": {"height_A": -1.05, "neighbours_A": {"Ru": [2.57, 2.8, 2.82], "Cu": [2.58, 2.63, 2.65, 2.65, 2.66, 2.68, 2.71, 2.76, 2.76]}, "next_atom_beyond_those_A": 3.54, "Voronoi_volume_A3": 13.7, "from_the_nearest_Cu_site_A": 0.14, "Bader_charge_e": 1.52}, "emptiest_Cu_site_before_it_was_emptied": {"height_A": -1.24, "neighbours_A": {"Cu": [2.44, 2.46, 2.49, 2.51, 2.51, 2.51, 2.53, 2.59, 2.6], "Ru": [2.47]}, "next_atom_beyond_those_A": 3.17, "Voronoi_volume_A3": 12.2}, "nearest_atom_to_that_site_now_A": 2.21, "Sc_to_that_A": 4.97, "over_the_lowest_form_eV": {"r²SCAN": 0.31}}, {"form": "D", "Sc": {"height_A": -1.05, "neighbours_A": {"Cu": [2.57, 2.6, 2.64, 2.64, 2.65, 2.72, 2.8, 2.91], "Ru": [2.57, 2.74, 2.9]}, "next_atom_beyond_those_A": 3.31, "Voronoi_volume_A3": 15.0, "from_the_nearest_Cu_site_A": 0.31, "Bader_charge_e": 1.53}, "emptiest_Cu_site_before_it_was_emptied": {"height_A": -1.1, "neighbours_A": {"Cu": [2.41, 2.49, 2.53, 2.54, 2.57, 2.57, 2.57, 2.58, 2.61], "Ru": [2.56, 2.76, 2.87]}, "next_atom_beyond_those_A": 3.53, "Voronoi_volume_A3": 12.2}, "nearest_atom_to_that_site_now_A": 2.12, "Sc_to_that_A": 2.33, "over_the_lowest_form_eV": {"r²SCAN": 0.55}}, {"form": "E", "Sc": {"height_A": -1.07, "neighbours_A": {"Cu": [2.49, 2.58, 2.59, 2.68, 2.75, 2.82, 2.88, 2.93], "Ru": [2.61, 2.65, 3.02]}, "next_atom_beyond_those_A": 3.22, "Voronoi_volume_A3": 15.3, "from_the_nearest_Cu_site_A": 0.55, "Bader_charge_e": 1.53}, "emptiest_Cu_site_before_it_was_emptied": {"height_A": -1.1, "neighbours_A": {"Cu": [2.41, 2.49, 2.53, 2.54, 2.57, 2.57, 2.57, 2.58, 2.61], "Ru": [2.56, 2.76, 2.87]}, "next_atom_beyond_those_A": 3.53, "Voronoi_volume_A3": 12.2}, "nearest_atom_to_that_site_now_A": 2.03, "Sc_to_that_A": 2.03, "over_the_lowest_form_eV": {"r²SCAN": 0.63}}, {"form": "F", "Sc": {"height_A": -1.05, "neighbours_A": {"Cu": [2.53, 2.64, 2.65, 2.67, 2.7, 2.7, 2.71, 2.72, 2.73], "Ru": [2.56, 2.8, 2.81]}, "next_atom_beyond_those_A": 3.5, "Voronoi_volume_A3": 13.6, "from_the_nearest_Cu_site_A": 0.09, "Bader_charge_e": 1.51}, "emptiest_Cu_site_before_it_was_emptied": {"height_A": -1.12, "neighbours_A": {"Cu": [2.41, 2.44, 2.5, 2.53, 2.55, 2.57, 2.59, 2.6, 2.63], "Ru": [2.56, 2.68]}, "next_atom_beyond_those_A": 3.18, "Voronoi_volume_A3": 12.2}, "nearest_atom_to_that_site_now_A": 2.15, "Sc_to_that_A": 4.27, "over_the_lowest_form_eV": {"r²SCAN": 0.69}}], "lowest_form_over_the_lowest_state_of_Sc_here_eV": {"r²SCAN": 0.56, "PBEsol": 0.65, "RPBE": 0.53}, "main_hops": [{"hop": 1, "between_forms": ["D", "E"], "atoms_that_move_A": [["Sc", 1.78]], "Sc_at_the_top": {"height_A": -1.08, "neighbours_A": {"Cu": [2.48, 2.51, 2.54, 2.74, 2.82, 2.92], "Ru": [2.56, 2.8, 2.87]}, "next_atom_beyond_those_A": 3.14, "Voronoi_volume_A3": 15.7, "Bader_charge_e": 1.55}, "top_over_its_two_ends_eV": {"r²SCAN": [0.19, 0.11]}, "top_over_the_lowest_form_eV": {"r²SCAN": 0.73}}, {"hop": 2, "between_forms": ["one that isn't listed", "one that isn't listed"], "atoms_that_move_A": [["Cu", 2.53]], "Cu_at_the_top": {"height_A": -1.1, "neighbours_A": {"Cu": [2.3, 2.33, 2.35, 2.73, 2.83], "Ru": [2.52, 2.66]}, "next_atom_beyond_those_A": 2.92, "Voronoi_volume_A3": 14.5, "Bader_charge_e": 0.02}, "top_over_the_lowest_form_eV": {"r²SCAN": 0.98}}, {"hop": 3, "between_forms": ["C", "F"], "atoms_that_move_A": [["Cu", 2.76]], "Cu_at_the_top": {"height_A": -1.14, "neighbours_A": {"Cu": [2.3, 2.37, 2.38, 2.6, 2.82, 2.86], "Ru": [2.46, 2.9]}, "next_atom_beyond_those_A": 2.98, "Voronoi_volume_A3": 14.4, "Bader_charge_e": 0.07}, "top_over_its_two_ends_eV": {"r²SCAN": [0.72, 0.34]}, "top_over_the_lowest_form_eV": {"r²SCAN": 1.03}}], "lowest_route_along_[-101]": {"hops_in_a_repeat": 23, "repeat_A": {"[-101]": 8.85, "[1-21]": 2.19}, "highest_hop": 3, "migration_barrier_eV": {"r²SCAN": 1.03, "PBEsol": 1.04, "RPBE": 0.84}}, "lowest_route_along_[1-21]": {"hops_in_a_repeat": 23, "repeat_A": {"[-101]": 8.85, "[1-21]": 2.19}, "highest_hop": 3, "migration_barrier_eV": {"r²SCAN": 1.03, "PBEsol": 1.04, "RPBE": 0.84}}}, {"defect": "Sc as an interstitial, or on a site beside an interstitial Cu atom", "not_calculated": "The learned potential put this defect's forms, and any routes that it found, over 1 eV above another's."}], "result": {"in the perfect crystal": {"carried_in_r²SCAN_by": "Sc in place of Cu, with one Cu vacancy", "activation_energy_eV": {"r²SCAN": 1.62, "PBEsol": 1.74, "RPBE": 1.42}}, "along [-101]": {"carried_in_r²SCAN_by": "Sc in place of Cu, with one Cu vacancy", "activation_energy_eV": {"r²SCAN": 1.58, "PBEsol": 1.69, "RPBE": 1.37}}, "along [1-21]": {"carried_in_r²SCAN_by": "Sc in place of Cu, with one Cu vacancy", "activation_energy_eV": {"r²SCAN": 1.58, "PBEsol": 1.69, "RPBE": 1.37}}, "segregation_energy_eV_negative_if_bound": {"r²SCAN": -0.71, "PBEsol": -0.65, "RPBE": -0.66}, "easiest_top_over_the_lowest_state_in_the_perfect_crystal_eV": {"r²SCAN": 0.88, "PBEsol": 1.04, "RPBE": 0.71}, "easiest_direction_less_the_perfect_crystal_eV": {"r²SCAN": -0.04, "PBEsol": -0.05, "RPBE": -0.05}, "agreement": "In r²SCAN, PBEsol and RPBE the difference is within 0.05 eV of zero.", "with_the_segregation_energy_counted": {"about": "That difference plus the segregation energy is the change in the activation energy of the flux of Sc, while it's dilute and in equilibrium with the perfect crystal. A strongly bound one soon fills its sites, and then gains less.", "easiest_direction_less_the_perfect_crystal_eV": {"r²SCAN": -0.75, "PBEsol": -0.7, "RPBE": -0.7}, "agreement": "The methods agree on the sign. In r²SCAN, PBEsol and RPBE that flux has a lower activation energy along the interface. They span 0.05 eV, or 7% of the largest."}, "log10_rates": {"about": "The common logarithm of (kT/h) exp(−E/kT), per second, with that activation energy as E. The prefactor is assumed, and entropies and correlation are left out, so it may be off by a few powers of ten.", "at_100_C": {"easiest direction": {"r²SCAN": -8.4, "PBEsol": -9.9, "RPBE": -5.6, "spread": 4.3}, "perfect crystal": {"r²SCAN": -9.0, "PBEsol": -10.6, "RPBE": -6.3, "spread": 4.3}}, "at_400_C": {"easiest direction": {"r²SCAN": 1.3, "PBEsol": 0.5, "RPBE": 2.9, "spread": 2.4}, "perfect crystal": {"r²SCAN": 1.0, "PBEsol": 0.1, "RPBE": 2.5, "spread": 2.4}}}}, "structures": {"of": "Sc in place of Cu, with one Cu vacancy, at the interface, relaxed in r²SCAN", "cell_A": [[-3.7923, 15.3264, 0.0], [-11.3769, -10.9474, 0.0], [0.0, 0.0, 23.3596]], "interface_at_z_A": 11.68, "symbols": "Ru Ru Ru Ru Ru Ru Ru Ru Ru Ru Ru Ru Ru Ru Ru Ru Ru Ru Ru Ru Ru Ru Ru Ru Ru Ru Ru Ru Ru Ru Ru Ru Ru Ru Ru Ru Cu Cu Cu Cu Cu Cu Cu Cu Cu Cu Cu Cu Cu Cu Cu Cu Cu Cu Cu Cu Cu Cu Cu Cu Cu Cu Cu Cu Cu Cu Cu Cu Cu Cu Cu Cu Cu Cu Cu Ru Ru Ru Ru Ru Ru Ru Ru Ru Ru Ru Ru Ru Ru Ru Ru Ru Ru Ru Ru Ru Ru Ru Ru Ru Ru Ru Ru Ru Ru Ru Ru Ru Ru Ru Ru Ru Ru Ru Ru Ru Ru Ru Ru Ru Ru Ru Ru Ru Ru Ru Ru Ru Ru Ru Ru Ru Ru Ru Ru Ru Ru Ru Ru Ru Ru Ru Ru Ru Ru Ru Ru Ru Ru Ru Ru Ru Ru Ru Ru Ru Ru Ru Ru Ru Ru Ru Ru Ru Ru Ru Ru Ru Ru Ru Ru Ru Ru Ru Ru Ru Ru Ru Ru Ru Ru Ru Ru Cu Cu Cu Cu Cu Cu Cu Cu Cu Cu Cu Cu Cu Cu Cu Cu Cu Cu Cu Cu Cu Cu Cu Cu Cu Cu Cu Cu Cu Cu Cu Cu Cu Cu Cu Cu Cu Cu Cu Cu Cu Cu Cu Cu Cu Cu Cu Cu Cu Cu Cu Cu Cu Cu Cu Cu Cu Cu Cu Cu Cu Cu Cu Cu Cu Cu Cu Cu Cu Cu Cu Cu Cu Cu Cu Cu Cu Cu Cu Cu Cu Cu Cu Cu Cu Cu Cu Cu Cu Cu Cu Cu Cu Cu Cu Cu Cu Cu Cu Cu Cu Cu Cu Cu Cu Cu Cu Cu Cu Cu Cu Cu Cu Cu Cu Cu Cu Cu Cu Cu Cu Cu Cu Cu Cu Cu Cu Cu Cu Cu Cu Cu Cu Cu Cu Cu Cu Cu Cu Cu Cu Cu Cu Cu Cu Cu Cu Cu Cu Cu Cu Cu Cu Cu Cu Cu Cu Cu Cu Cu Cu Cu Cu Cu Cu Cu Cu Cu Cu Cu Cu Cu Cu Cu Cu Cu Cu Cu Cu Cu Cu Cu Cu Cu Cu Cu Cu Cu Cu Cu Cu Cu Cu Cu Cu Cu Cu Cu Cu Cu Cu Cu Cu Cu Cu Cu Cu Cu Cu Cu Cu Cu Cu Cu Cu Cu Cu Cu Cu Cu Cu Cu Cu Cu Cu Cu Cu Cu Cu Cu Cu Cu Sc", "lowest_form_A": [[-15.15, 4.38, 19.22], [-3.14, 3.22, 19.2], [-2.56, 0.69, 19.21], [-8.22, 4.76, 19.21], [-5.67, 4.04, 19.2], [-5.11, 1.44, 19.2], [-10.78, 5.44, 19.21], [-7.6, 2.21, 19.21], [-6.98, -0.37, 19.22], [-12.61, 3.62, 19.21], [-10.09, 2.89, 19.21], [-9.49, 0.32, 19.22], [-6.3, 6.56, 19.22], [5.71, 5.42, 19.2], [6.29, 2.88, 19.21], [0.62, 6.95, 19.21], [3.18, 6.23, 19.2], [3.74, 3.63, 19.2], [-1.93, 7.63, 19.21], [1.25, 4.4, 19.21], [1.86, 1.82, 19.22], [-3.76, 5.81, 19.21], [-1.25, 5.08, 19.21], [-0.64, 2.51, 19.22], [-12.62, 13.13, 19.22], [-0.62, 11.98, 19.2], [-0.04, 9.44, 19.21], [-5.7, 13.52, 19.21], [-3.14, 12.8, 19.2], [-2.58, 10.2, 19.2], [-8.25, 14.2, 19.21], [-5.07, 10.97, 19.21], [-4.46, 8.39, 19.22], [-10.09, 12.38, 19.21], [-7.57, 11.64, 19.21], [-6.96, 9.08, 19.22], [-2.05, 1.56, 21.5], [-12.31, 1.55, 21.6], [-13.63, 3.63, 21.5], [-8.44, -0.75, 21.44], [-9.72, 1.51, 21.48], [-11.02, 3.68, 21.46], [-5.84, -0.76, 21.48], [-7.1, 1.33, 21.5], [-8.45, 3.56, 21.46], [-3.31, -0.72, 21.46], [-4.51, 1.46, 21.6], [-5.96, 3.51, 21.6], [-7.22, 5.77, 21.48], [6.8, 3.75, 21.5], [-3.46, 3.74, 21.6], [-4.78, 5.82, 21.5], [0.41, 1.44, 21.44], [-0.87, 3.7, 21.48], [-2.17, 5.87, 21.46], [3.01, 1.43, 21.48], [1.75, 3.52, 21.5], [0.4, 5.75, 21.46], [5.54, 1.46, 21.46], [4.34, 3.64, 21.6], [2.89, 5.7, 21.6], [1.63, 7.96, 21.48], [0.48, 10.32, 21.5], [-9.78, 10.31, 21.6], [-11.1, 12.38, 21.5], [-5.91, 8.01, 21.44], [-7.19, 10.26, 21.48], [-8.49, 12.44, 21.46], [-3.31, 8.0, 21.48], [-4.57, 10.09, 21.5], [-5.92, 12.32, 21.46], [-0.78, 8.03, 21.46], [-1.98, 10.21, 21.6], [-3.43, 12.26, 21.6], [-4.69, 14.53, 21.48], [-1.04, 1.07, 12.81], [-4.24, 4.38, 12.84], [-3.56, 1.82, 12.83], [-9.24, 5.79, 12.8], [-6.71, 5.07, 12.84], [-6.11, 2.5, 12.84], [-5.45, 0.0, 12.84], [-8.59, 3.25, 12.78], [-8.03, 0.68, 12.81], [-7.37, -1.82, 12.83], [-11.24, 4.04, 12.83], [-10.57, 1.46, 12.82], [-6.32, 6.55, 14.95], [-3.17, 3.26, 14.96], [-2.53, 0.71, 14.94], [-8.22, 4.72, 14.92], [-5.69, 3.98, 14.96], [-5.06, 1.44, 14.97], [-10.74, 5.46, 14.93], [-7.58, 2.16, 14.95], [-6.95, -0.38, 14.94], [-12.65, 3.62, 14.96], [-10.11, 2.9, 14.9], [-9.49, 0.35, 14.94], [-1.06, 1.07, 17.1], [-4.21, 4.36, 17.11], [-3.59, 1.8, 17.12], [-9.28, 5.81, 17.08], [-6.75, 5.09, 17.1], [-6.12, 2.54, 17.12], [-5.48, -0.02, 17.1], [-8.65, 3.27, 17.08], [-8.02, 0.72, 17.1], [-13.7, 4.73, 17.1], [-11.16, 4.0, 17.07], [-10.54, 1.44, 17.1], [7.8, 3.24, 12.82], [4.61, 6.56, 12.84], [5.29, 4.0, 12.82], [-0.37, 8.02, 12.83], [2.12, 7.25, 12.83], [2.73, 4.7, 12.83], [3.39, 2.2, 12.82], [0.19, 5.42, 12.84], [0.81, 2.88, 12.82], [1.46, 0.37, 12.81], [-2.33, 6.23, 12.84], [-1.73, 3.64, 12.82], [2.53, 8.74, 14.94], [5.68, 5.45, 14.96], [6.32, 2.9, 14.94], [0.64, 6.91, 14.92], [3.16, 6.18, 14.96], [3.79, 3.64, 14.96], [-1.89, 7.66, 14.92], [1.26, 4.36, 14.94], [1.89, 1.81, 14.94], [-3.79, 5.82, 14.94], [-1.27, 5.09, 14.92], [-0.64, 2.53, 14.94], [7.79, 3.26, 17.1], [4.64, 6.55, 17.12], [5.26, 3.99, 17.11], [-0.43, 8.0, 17.08], [2.1, 7.28, 17.1], [2.73, 4.73, 17.12], [3.36, 2.17, 17.1], [0.2, 5.46, 17.08], [0.83, 2.9, 17.1], [-4.84, 6.92, 17.1], [-2.31, 6.19, 17.08], [-1.69, 3.63, 17.1], [1.49, 9.84, 12.8], [-1.71, 13.13, 12.82], [-1.04, 10.59, 12.83], [-6.7, 14.57, 12.84], [-4.21, 13.81, 12.83], [-3.59, 11.26, 12.83], [-2.93, 8.76, 12.82], [-6.14, 11.97, 12.83], [-5.5, 9.45, 12.81], [-4.84, 6.94, 12.82], [-8.66, 12.78, 12.84], [-8.04, 10.2, 12.82], [-3.8, 15.3, 14.94], [-0.64, 12.03, 14.96], [-0.0, 9.48, 14.94], [-5.69, 13.47, 14.92], [-3.16, 12.75, 14.96], [-2.53, 10.21, 14.96], [-8.22, 14.22, 14.92], [-5.06, 10.92, 14.94], [-4.42, 8.38, 14.94], [-10.12, 12.38, 14.94], [-7.6, 11.65, 14.92], [-6.96, 9.1, 14.94], [1.47, 9.83, 17.1], [-1.68, 13.12, 17.12], [-1.06, 10.56, 17.11], [-6.75, 14.57, 17.08], [-4.22, 13.85, 17.1], [-3.59, 11.3, 17.12], [-2.96, 8.74, 17.1], [-6.12, 12.03, 17.08], [-5.49, 9.47, 17.1], [-11.17, 13.48, 17.1], [-8.64, 12.75, 17.08], [-8.01, 10.2, 17.1], [-0.84, 0.7, 0.18], [-10.98, 0.73, 0.22], [-12.25, 2.95, 0.23], [-7.18, -1.46, 0.18], [-8.46, 0.7, 0.18], [-9.73, 2.91, 0.19], [-10.95, 5.11, 0.19], [-5.9, 0.71, 0.23], [-7.21, 2.86, 0.24], [-8.44, 5.06, 0.19], [-3.34, 0.7, 0.24], [-4.65, 2.9, 0.29], [-5.93, 5.07, 0.23], [-14.77, 4.36, 2.26], [-9.72, -0.03, 2.27], [-10.99, 2.17, 2.27], [-12.24, 4.38, 2.26], [-7.2, -0.01, 2.27], [-8.48, 2.16, 2.27], [-9.72, 4.35, 2.26], [-4.66, -0.02, 2.28], [-5.94, 2.17, 2.31], [-7.19, 4.35, 2.28], [-2.12, -0.04, 2.28], [-3.4, 2.16, 2.31], [-4.66, 4.37, 2.31], [-10.99, 3.62, 4.32], [-5.95, -0.74, 4.34], [-7.22, 1.44, 4.36], [-8.47, 3.62, 4.33], [-3.41, -0.76, 4.33], [-4.68, 1.43, 4.36], [-5.94, 3.63, 4.37], [-7.18, 5.82, 4.32], [-2.14, 1.42, 4.35], [-12.26, 1.43, 4.35], [-13.51, 3.63, 4.34], [-8.47, -0.76, 4.34], [-9.74, 1.42, 4.34], [-9.74, 2.89, 6.38], [-11.03, 5.11, 6.33], [-5.98, 0.71, 6.42], [-7.23, 2.9, 6.43], [-8.43, 5.11, 6.33], [-3.43, 0.68, 6.41], [-4.69, 2.88, 6.43], [-5.94, 5.09, 6.44], [-0.88, 0.68, 6.42], [-11.01, 0.67, 6.39], [-12.25, 2.89, 6.4], [-7.22, -1.48, 6.43], [-8.49, 0.7, 6.42], [-8.53, 2.18, 8.51], [-9.73, 4.47, 8.28], [-4.75, -0.02, 8.45], [-6.0, 2.18, 8.51], [-7.27, 4.37, 8.51], [-2.17, -0.03, 8.46], [-3.46, 2.12, 8.49], [-4.71, 4.32, 8.51], [-14.74, 4.35, 8.51], [-9.77, -0.12, 8.45], [-10.99, 2.11, 8.45], [-12.21, 4.33, 8.46], [-7.26, -0.01, 8.53], [-12.16, 1.36, 10.58], [-9.64, 1.07, 10.53], [-13.38, 3.56, 10.57], [-6.0, -0.87, 10.55], [-3.55, -0.74, 10.45], [-7.26, 1.55, 10.58], [-4.82, 1.42, 10.59], [-7.42, 5.86, 10.56], [-2.22, 1.44, 10.56], [-6.07, 3.7, 10.59], [-8.42, -0.92, 10.59], [8.01, 2.89, 0.18], [-2.13, 2.92, 0.22], [-3.41, 5.14, 0.24], [1.67, 0.73, 0.18], [0.38, 2.89, 0.17], [-0.89, 5.1, 0.19], [-2.1, 7.3, 0.2], [2.95, 2.9, 0.22], [1.63, 5.05, 0.23], [0.41, 7.25, 0.19], [5.51, 2.89, 0.23], [4.2, 5.09, 0.28], [2.92, 7.26, 0.22], [-5.91, 6.55, 2.26], [-0.88, 2.15, 2.26], [-2.15, 4.36, 2.28], [-3.4, 6.57, 2.28], [1.64, 2.17, 2.25], [0.36, 4.35, 2.26], [-0.88, 6.54, 2.26], [4.19, 2.17, 2.27], [2.91, 4.35, 2.29], [1.66, 6.53, 2.27], [6.74, 2.15, 2.26], [5.46, 4.35, 2.29], [4.18, 6.56, 2.3], [-2.16, 5.81, 4.33], [2.9, 1.45, 4.31], [1.62, 3.62, 4.32], [0.37, 5.81, 4.32], [5.45, 1.44, 4.31], [4.17, 3.63, 4.34], [2.91, 5.81, 4.34], [1.65, 7.99, 4.33], [6.71, 3.62, 4.33], [-3.42, 3.62, 4.36], [-4.67, 5.82, 4.36], [0.38, 1.43, 4.33], [-0.9, 3.61, 4.33], [-0.91, 5.06, 6.38], [-2.18, 7.27, 6.39], [2.87, 2.91, 6.38], [1.62, 5.08, 6.38], [0.36, 7.25, 6.38], [5.42, 2.89, 6.38], [4.16, 5.08, 6.41], [2.91, 7.26, 6.4], [7.98, 2.9, 6.4], [-2.16, 2.85, 6.41], [-3.43, 5.07, 6.42], [1.64, 0.71, 6.41], [0.36, 2.88, 6.4], [0.36, 4.34, 8.43], [-0.95, 6.51, 8.39], [4.09, 2.2, 8.4], [2.87, 4.38, 8.46], [1.63, 6.55, 8.43], [6.7, 2.21, 8.43], [5.41, 4.35, 8.49], [4.18, 6.52, 8.49], [-5.97, 6.53, 8.52], [-0.9, 2.12, 8.49], [-2.18, 4.27, 8.44], [-3.46, 6.51, 8.47], [1.62, 2.17, 8.49], [1.51, 8.04, 10.53], [-3.43, 3.53, 10.58], [-0.78, 3.59, 10.51], [-4.77, 5.72, 10.58], [2.89, 1.35, 10.53], [-2.18, 5.64, 10.44], [5.31, 1.75, 10.4], [1.66, 3.69, 10.55], [4.05, 3.75, 10.58], [0.34, 5.89, 10.42], [6.7, 3.74, 10.56], [2.86, 5.92, 10.57], [0.41, 1.43, 10.6], [1.68, 9.45, 0.18], [-8.45, 9.49, 0.22], [-9.73, 11.71, 0.24], [-4.65, 7.3, 0.18], [-5.94, 9.46, 0.18], [-7.21, 11.67, 0.19], [-8.42, 13.87, 0.2], [-3.37, 9.46, 0.22], [-4.69, 11.62, 0.23], [-5.91, 13.82, 0.19], [-0.81, 9.46, 0.24], [-2.12, 11.66, 0.28], [-3.4, 13.83, 0.22], [-12.24, 13.12, 2.26], [-7.19, 8.73, 2.26], [-8.47, 10.93, 2.28], [-9.72, 13.14, 2.28], [-4.67, 8.75, 2.26], [-5.95, 10.92, 2.27], [-7.19, 13.11, 2.26], [-2.13, 8.74, 2.28], [-3.41, 10.92, 2.3], [-4.66, 13.1, 2.28], [0.41, 8.72, 2.27], [-0.86, 10.92, 2.3], [-2.13, 13.12, 2.3], [-8.47, 12.38, 4.33], [-3.42, 8.02, 4.34], [-4.68, 10.2, 4.34], [-5.94, 12.38, 4.33], [-0.89, 8.0, 4.33], [-2.15, 10.19, 4.35], [-3.4, 12.39, 4.35], [-4.66, 14.57, 4.34], [0.38, 10.18, 4.34], [-9.73, 10.19, 4.35], [-10.99, 12.39, 4.35], [-5.93, 8.01, 4.33], [-7.21, 10.19, 4.33], [-7.21, 11.65, 6.38], [-8.49, 13.84, 6.39], [-3.44, 9.48, 6.41], [-4.68, 11.67, 6.4], [-5.94, 13.84, 6.38], [-0.91, 9.45, 6.4], [-2.15, 11.65, 6.42], [-3.39, 13.85, 6.41], [1.63, 9.43, 6.4], [-8.48, 9.45, 6.4], [-9.74, 11.65, 6.41], [-4.69, 7.28, 6.43], [-5.95, 9.47, 6.41], [-5.93, 10.96, 8.45], [-7.21, 13.12, 8.4], [-2.23, 8.73, 8.46], [-3.42, 10.95, 8.49], [-4.63, 13.16, 8.44], [0.31, 8.68, 8.45], [-0.92, 10.89, 8.49], [-2.1, 13.1, 8.49], [-12.27, 13.07, 8.49], [-7.2, 8.74, 8.48], [-8.46, 10.89, 8.44], [-9.75, 13.1, 8.46], [-4.72, 8.75, 8.51], [-4.72, 14.7, 10.54], [-9.66, 10.18, 10.57], [-7.04, 10.24, 10.53], [-10.96, 12.29, 10.57], [-3.54, 7.86, 10.55], [-8.38, 12.3, 10.44], [-1.11, 7.9, 10.47], [-4.63, 10.27, 10.56], [-2.24, 10.15, 10.59], [-5.87, 12.55, 10.44], [0.23, 10.06, 10.56], [-3.36, 12.48, 10.58], [-5.97, 7.99, 10.6], [-10.16, 3.55, 10.61]], "top_of_the_easiest_route_A": [[-15.15, 4.38, 19.22], [-3.14, 3.22, 19.2], [-2.56, 0.69, 19.21], [-8.22, 4.76, 19.21], [-5.67, 4.04, 19.2], [-5.11, 1.44, 19.2], [-10.78, 5.44, 19.21], [-7.6, 2.21, 19.21], [-6.98, -0.37, 19.22], [-12.61, 3.62, 19.21], [-10.09, 2.89, 19.21], [-9.49, 0.32, 19.22], [-6.3, 6.56, 19.22], [5.71, 5.42, 19.2], [6.29, 2.88, 19.21], [0.62, 6.95, 19.21], [3.18, 6.23, 19.2], [3.74, 3.63, 19.2], [-1.93, 7.63, 19.21], [1.25, 4.4, 19.21], [1.86, 1.82, 19.22], [-3.76, 5.81, 19.21], [-1.25, 5.08, 19.21], [-0.64, 2.51, 19.22], [-12.62, 13.13, 19.22], [-0.62, 11.98, 19.2], [-0.04, 9.44, 19.21], [-5.7, 13.52, 19.21], [-3.14, 12.8, 19.2], [-2.58, 10.2, 19.2], [-8.25, 14.2, 19.21], [-5.07, 10.97, 19.21], [-4.46, 8.39, 19.22], [-10.09, 12.38, 19.21], [-7.57, 11.64, 19.21], [-6.96, 9.08, 19.22], [-2.05, 1.56, 21.5], [-12.31, 1.55, 21.6], [-13.63, 3.63, 21.5], [-8.44, -0.75, 21.44], [-9.72, 1.51, 21.48], [-11.02, 3.68, 21.46], [-5.84, -0.76, 21.48], [-7.1, 1.33, 21.5], [-8.45, 3.56, 21.46], [-3.31, -0.72, 21.46], [-4.51, 1.46, 21.6], [-5.96, 3.51, 21.6], [-7.22, 5.77, 21.48], [6.8, 3.75, 21.5], [-3.46, 3.74, 21.6], [-4.78, 5.82, 21.5], [0.41, 1.44, 21.44], [-0.87, 3.7, 21.48], [-2.17, 5.87, 21.46], [3.01, 1.43, 21.48], [1.75, 3.52, 21.5], [0.4, 5.75, 21.46], [5.54, 1.46, 21.46], [4.34, 3.64, 21.6], [2.89, 5.7, 21.6], [1.63, 7.96, 21.48], [0.48, 10.32, 21.5], [-9.78, 10.31, 21.6], [-11.1, 12.38, 21.5], [-5.91, 8.01, 21.44], [-7.19, 10.26, 21.48], [-8.49, 12.44, 21.46], [-3.31, 8.0, 21.48], [-4.57, 10.09, 21.5], [-5.92, 12.32, 21.46], [-0.78, 8.03, 21.46], [-1.98, 10.21, 21.6], [-3.43, 12.26, 21.6], [-4.69, 14.53, 21.48], [-1.03, 1.08, 12.83], [-4.24, 4.38, 12.83], [-3.57, 1.84, 12.84], [-9.23, 5.84, 12.83], [-6.73, 5.07, 12.82], [-6.13, 2.51, 12.84], [-5.48, 0.02, 12.83], [-8.67, 3.26, 12.84], [-8.04, 0.71, 12.82], [-7.38, -1.81, 12.82], [-11.21, 4.04, 12.81], [-10.54, 1.48, 12.86], [-6.32, 6.56, 14.93], [-3.17, 3.28, 14.97], [-2.54, 0.73, 14.96], [-8.22, 4.73, 14.91], [-5.69, 4.0, 14.95], [-5.06, 1.46, 14.96], [-10.75, 5.48, 14.92], [-7.6, 2.18, 14.94], [-6.96, -0.37, 14.95], [-12.65, 3.64, 14.97], [-10.14, 2.92, 14.94], [-9.5, 0.35, 14.96], [-1.06, 1.08, 17.1], [-4.21, 4.37, 17.11], [-3.6, 1.8, 17.12], [-9.28, 5.82, 17.07], [-6.75, 5.1, 17.1], [-6.12, 2.55, 17.11], [-5.49, -0.01, 17.1], [-8.65, 3.28, 17.08], [-8.02, 0.72, 17.1], [-13.7, 4.74, 17.1], [-11.16, 4.01, 17.08], [-10.54, 1.45, 17.1], [7.82, 3.28, 12.8], [4.61, 6.56, 12.83], [5.29, 4.02, 12.82], [-0.38, 8.03, 12.84], [2.12, 7.26, 12.83], [2.73, 4.7, 12.83], [3.38, 2.2, 12.83], [0.18, 5.44, 12.84], [0.81, 2.9, 12.82], [1.47, 0.39, 12.83], [-2.34, 6.25, 12.84], [-1.73, 3.66, 12.83], [2.52, 8.74, 14.93], [5.68, 5.46, 14.95], [6.32, 2.92, 14.93], [0.63, 6.92, 14.92], [3.16, 6.19, 14.95], [3.79, 3.65, 14.96], [-1.9, 7.67, 14.94], [1.26, 4.37, 14.94], [1.89, 1.82, 14.95], [-3.8, 5.83, 14.94], [-1.28, 5.1, 14.93], [-0.65, 2.55, 14.95], [7.79, 3.27, 17.09], [4.64, 6.56, 17.11], [5.26, 3.99, 17.11], [-0.43, 8.01, 17.08], [2.1, 7.29, 17.1], [2.73, 4.74, 17.11], [3.36, 2.18, 17.1], [0.2, 5.47, 17.08], [0.83, 2.91, 17.1], [-4.85, 6.92, 17.09], [-2.32, 6.19, 17.08], [-1.69, 3.64, 17.1], [1.48, 9.85, 12.81], [-1.74, 13.16, 12.86], [-1.06, 10.55, 12.84], [-6.72, 14.63, 12.84], [-4.21, 13.84, 12.85], [-3.59, 11.28, 12.79], [-2.94, 8.76, 12.84], [-6.16, 12.08, 12.82], [-5.48, 9.5, 12.72], [-4.85, 6.95, 12.81], [-8.68, 12.82, 12.82], [-8.04, 10.25, 12.8], [-3.79, 15.32, 14.95], [-0.65, 12.03, 14.95], [-0.01, 9.48, 14.96], [-5.7, 13.5, 14.92], [-3.17, 12.75, 14.96], [-2.55, 10.22, 14.97], [-8.23, 14.23, 14.92], [-5.07, 10.94, 14.91], [-4.44, 8.4, 14.93], [-10.12, 12.4, 14.94], [-7.6, 11.67, 14.92], [-6.95, 9.12, 14.9], [1.46, 9.83, 17.1], [-1.68, 13.12, 17.12], [-1.07, 10.56, 17.12], [-6.75, 14.58, 17.08], [-4.22, 13.86, 17.1], [-3.6, 11.31, 17.11], [-2.96, 8.74, 17.1], [-6.12, 12.04, 17.07], [-5.49, 9.48, 17.09], [-11.17, 13.49, 17.1], [-8.64, 12.76, 17.07], [-8.01, 10.2, 17.09], [-0.83, 0.67, 0.18], [-10.97, 0.7, 0.22], [-12.24, 2.92, 0.24], [-7.16, -1.49, 0.18], [-8.45, 0.67, 0.18], [-9.72, 2.88, 0.19], [-10.94, 5.08, 0.19], [-5.88, 0.68, 0.22], [-7.2, 2.83, 0.23], [-8.43, 5.03, 0.19], [-3.33, 0.67, 0.23], [-4.64, 2.87, 0.28], [-5.91, 5.05, 0.22], [-14.74, 4.3, 2.27], [-9.7, -0.09, 2.26], [-10.97, 2.12, 2.28], [-12.22, 4.32, 2.28], [-7.18, -0.07, 2.27], [-8.45, 2.1, 2.27], [-9.7, 4.3, 2.26], [-4.63, -0.07, 2.28], [-5.91, 2.11, 2.3], [-7.16, 4.29, 2.26], [-2.1, -0.09, 2.27], [-3.37, 2.11, 2.3], [-4.64, 4.31, 2.3], [-10.96, 3.54, 4.33], [-5.91, -0.83, 4.35], [-7.18, 1.35, 4.35], [-8.43, 3.54, 4.31], [-3.38, -0.84, 4.34], [-4.65, 1.36, 4.35], [-5.9, 3.54, 4.34], [-7.15, 5.73, 4.31], [-2.11, 1.34, 4.34], [-12.22, 1.35, 4.35], [-13.49, 3.55, 4.35], [-8.43, -0.84, 4.35], [-9.7, 1.34, 4.33], [-9.67, 2.78, 6.35], [-10.96, 4.98, 6.38], [-5.92, 0.6, 6.43], [-7.16, 2.79, 6.39], [-8.41, 4.97, 6.35], [-3.39, 0.6, 6.4], [-4.64, 2.79, 6.42], [-5.87, 4.99, 6.39], [-0.85, 0.59, 6.41], [-10.97, 0.57, 6.4], [-12.22, 2.79, 6.39], [-7.16, -1.59, 6.43], [-8.45, 0.58, 6.43], [-8.39, 2.03, 8.45], [-9.65, 4.22, 8.37], [-4.66, -0.17, 8.47], [-5.88, 2.05, 8.49], [-7.1, 4.26, 8.41], [-2.14, -0.16, 8.45], [-3.39, 2.02, 8.48], [-4.59, 4.23, 8.48], [-14.76, 4.22, 8.51], [-9.75, -0.18, 8.56], [-10.9, 2.02, 8.39], [-12.19, 4.2, 8.48], [-7.17, -0.16, 8.52], [-7.24, 5.77, 10.48], [-9.43, 1.33, 10.58], [-13.46, 3.56, 10.57], [-5.89, -1.05, 10.57], [-10.73, 3.44, 10.45], [-3.44, -1.05, 10.45], [-7.0, 1.29, 10.57], [-4.62, 1.22, 10.57], [-8.26, 3.56, 10.42], [-2.17, 1.27, 10.56], [-5.83, 3.55, 10.55], [-8.43, -0.9, 10.6], [8.02, 2.86, 0.17], [-2.12, 2.89, 0.22], [-3.39, 5.11, 0.24], [1.68, 0.7, 0.18], [0.39, 2.86, 0.18], [-0.88, 5.07, 0.19], [-2.09, 7.27, 0.19], [2.96, 2.87, 0.22], [1.65, 5.02, 0.23], [0.42, 7.22, 0.19], [5.52, 2.86, 0.23], [4.21, 5.06, 0.28], [2.93, 7.24, 0.22], [-5.89, 6.5, 2.26], [-0.85, 2.1, 2.26], [-2.12, 4.31, 2.28], [-3.37, 6.52, 2.28], [1.67, 2.12, 2.26], [0.39, 4.29, 2.27], [-0.85, 6.49, 2.26], [4.22, 2.12, 2.28], [2.94, 4.3, 2.3], [1.68, 6.48, 2.27], [6.76, 2.1, 2.26], [5.48, 4.3, 2.29], [4.21, 6.5, 2.3], [-2.11, 5.74, 4.33], [2.94, 1.36, 4.34], [1.67, 3.54, 4.34], [0.42, 5.73, 4.32], [5.48, 1.35, 4.32], [4.2, 3.54, 4.35], [2.94, 5.74, 4.35], [1.69, 7.92, 4.33], [6.74, 3.53, 4.33], [-3.38, 3.55, 4.35], [-4.63, 5.75, 4.34], [0.42, 1.35, 4.34], [-0.85, 3.53, 4.33], [-0.84, 4.96, 6.37], [-2.11, 7.18, 6.39], [2.93, 2.8, 6.41], [1.68, 4.98, 6.39], [0.42, 7.16, 6.37], [5.46, 2.78, 6.38], [4.2, 4.98, 6.41], [2.96, 7.18, 6.4], [8.01, 2.77, 6.38], [-2.11, 2.77, 6.4], [-3.36, 4.99, 6.41], [1.68, 0.6, 6.43], [0.41, 2.77, 6.41], [0.43, 4.21, 8.44], [-0.86, 6.39, 8.4], [4.17, 2.04, 8.44], [2.94, 4.25, 8.48], [1.71, 6.44, 8.42], [6.72, 2.03, 8.41], [5.45, 4.21, 8.47], [4.23, 6.41, 8.48], [-5.87, 6.42, 8.47], [-0.85, 2.01, 8.49], [-2.09, 4.17, 8.45], [-3.36, 6.41, 8.49], [1.67, 2.03, 8.51], [1.64, 7.91, 10.48], [-3.32, 3.41, 10.59], [-0.71, 3.46, 10.54], [-4.64, 5.62, 10.56], [2.94, 1.23, 10.55], [-2.06, 5.5, 10.48], [5.4, 1.28, 10.42], [1.75, 3.54, 10.56], [4.16, 3.48, 10.57], [0.48, 5.74, 10.41], [6.64, 3.45, 10.54], [2.98, 5.77, 10.56], [0.42, 1.32, 10.6], [1.7, 9.43, 0.18], [-8.44, 9.46, 0.22], [-9.71, 11.68, 0.24], [-4.64, 7.27, 0.18], [-5.92, 9.43, 0.18], [-7.2, 11.64, 0.19], [-8.41, 13.84, 0.2], [-3.36, 9.44, 0.22], [-4.67, 11.59, 0.24], [-5.9, 13.79, 0.19], [-0.8, 9.43, 0.23], [-2.11, 11.63, 0.28], [-3.39, 13.8, 0.22], [-12.21, 13.06, 2.27], [-7.17, 8.67, 2.26], [-8.44, 10.88, 2.28], [-9.7, 13.09, 2.28], [-4.64, 8.69, 2.26], [-5.92, 10.86, 2.27], [-7.17, 13.06, 2.26], [-2.1, 8.69, 2.28], [-3.38, 10.87, 2.3], [-4.64, 13.05, 2.28], [0.44, 8.67, 2.27], [-0.84, 10.86, 2.3], [-2.11, 13.07, 2.3], [-8.44, 12.31, 4.33], [-3.38, 7.94, 4.35], [-4.65, 10.12, 4.35], [-5.91, 12.3, 4.33], [-0.84, 7.92, 4.32], [-2.12, 10.12, 4.35], [-3.38, 12.31, 4.36], [-4.64, 14.49, 4.33], [0.42, 10.1, 4.34], [-9.7, 10.11, 4.35], [-10.95, 12.31, 4.35], [-5.9, 7.92, 4.32], [-7.17, 10.1, 4.32], [-7.19, 11.53, 6.36], [-8.43, 13.73, 6.4], [-3.4, 9.38, 6.45], [-4.65, 11.56, 6.42], [-5.91, 13.73, 6.4], [-0.86, 9.33, 6.37], [-2.13, 11.55, 6.41], [-3.39, 13.75, 6.41], [1.68, 9.35, 6.43], [-8.44, 9.33, 6.39], [-9.69, 11.54, 6.41], [-4.62, 7.18, 6.42], [-5.91, 9.33, 6.38], [-5.95, 10.73, 8.38], [-7.15, 12.92, 8.43], [-2.18, 8.62, 8.48], [-3.44, 10.85, 8.57], [-4.67, 12.98, 8.52], [0.37, 8.57, 8.44], [-0.91, 10.74, 8.43], [-2.12, 13.0, 8.44], [-12.2, 12.99, 8.49], [-7.18, 8.54, 8.45], [-8.43, 10.73, 8.45], [-9.65, 12.94, 8.5], [-4.66, 8.63, 8.55], [-4.76, 14.51, 10.53], [-9.66, 10.01, 10.58], [-7.09, 9.86, 10.5], [-10.92, 12.21, 10.57], [-3.47, 7.72, 10.59], [-8.18, 12.02, 10.52], [-1.05, 7.74, 10.47], [-5.4, 11.53, 10.54], [-2.4, 9.99, 10.61], [0.24, 9.83, 10.57], [-3.31, 12.49, 10.59], [-5.9, 7.81, 10.58], [-12.11, 1.23, 10.64]]}, "run_times": ["search for forms and paths on the learned potential PET-MAD, 8 runs (107 to 417 atoms): 2 to 2,975 s each on 8 vCPUs (AMD EPYC, Intel Xeon).", "search for forms and paths on the learned potential PET-MAD, 2 runs (416 to 418 atoms): 3,893 to 12,633 s each on 60 vCPUs (AMD EPYC, Intel Xeon).", "force constants on the learned potential PET-MAD, from which DFT's optimiser starts, 15 runs (416 to 417 atoms): 69 to 222 s each on 32 vCPUs (AMD EPYC, Intel Xeon).", "r²SCAN relaxations of forms, paths and saddles in the DFT code, 19 runs (416 to 417 atoms): 20 to 187 s each on one H100.", "search for forms and paths on the learned potential PET-MAD, 9 runs (416 to 417 atoms): 2 to 290 s each on 32 vCPUs (AMD EPYC, Intel Xeon).", "r²SCAN single point, with a search for lower electronic states, in the DFT code, 16 runs (107 to 417 atoms): 34 to 313 s each on one H100.", "PBEsol stresses of the perfect crystal, for its lattice, in the DFT code (1 atoms): 4 s on 16 vCPUs (AMD EPYC).", "PBEsol single point, with a search for lower electronic states, in the DFT code, 6 runs (416 to 417 atoms): 67 to 89 s each on one H100.", "RPBE stresses of the perfect crystal, for its lattice, in the DFT code (1 atoms): 5 s on 16 vCPUs (AMD EPYC).", "RPBE single point, with a search for lower electronic states, in the DFT code, 6 runs (416 to 417 atoms): 86 to 99 s each on one H100.", "r²SCAN relaxations of forms, paths and saddles in the DFT code, 5 runs (107 to 108 atoms): 227 to 389 s each on 8 vCPUs (AMD EPYC 9755).", "PBEsol single point, with a search for lower electronic states, in the DFT code, 4 runs (107 to 108 atoms): 311 to 665 s each on 8 vCPUs (AMD EPYC, AMD EPYC 9755).", "RPBE single point, with a search for lower electronic states, in the DFT code, 4 runs (107 to 108 atoms): 339 to 657 s each on 8 vCPUs (AMD EPYC, AMD EPYC 9755).", "r²SCAN single point, with a search for lower electronic states, in the DFT code (108 atoms): 371 s on 16 vCPUs (AMD EPYC)."]}